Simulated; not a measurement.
{"fragment": "RhF6", "formula": "RhF6", "face": "RhAl(110)", "about": "Part of a network of reactions for the thermal atomic layer deposition of RhAl on itself. The slab was cut from the crystal at rev-vdW-DF2's lattice (a = 2.990 Å), and is 6.4 Å thick, with its lowest 50% of atoms held and Al and Rh outermost. In rev-vdW-DF2 it had the lowest surface energy of 8 endings of 5 low-index faces that aren't polar, each in its smallest cell, at chemical potentials midway between those of the film's equilibria with its two neighbouring solids. In rev-vdW-DF2's tests of this slab with Cl, CO and an adatom, a finer k-mesh than the energies' moved an energy of adsorption by up to 0.04 eV (2.3%), a wider cell (where the site was the same) by 0.009 eV (0.5%), and more held layers by 0.06 eV (3.7%), where the percentages are of those energies' mean size.", "method": "Plane-wave PAW DFT. rev-vdW-DF2 made the structures and vibrations, from starts that learned potentials proposed, and r²SCAN+rVV10, optB88-vdW and RPBE are single points on those structures. optB88-vdW is close kin to rev-vdW-DF2, so their agreement shows little, and RPBE has no dispersion, so it binds large fragments too weakly. A star marks what is adsorbed. Each fragment is alone in its cell on a clean face, where a film that grows is crowded and rough. Energies are electronic, with no zero-point energy unless they say so. The slab is Al32Rh32, with its lowest 32 atoms held, in a cell of 1.01 nm² by 22.5 Å, with a dipole correction. Its k-mesh is 2×2 shifted for structures and 3×3 for energies, which are extrapolated from a Gaussian smearing of 0.2 eV. Each energy had a search for lower electronic states. rev-vdW-DF2's also tested for a magnet, and the other methods have spin only where it found one. Free molecules and solids were relaxed in rev-vdW-DF2 too, in cells and meshes of their own, and each method has one cutoff for them and the slab. Atoms count as bonded within 1.22 times the sum of their covalent radii plus 0.1 Å, and hollows of different stacking aren't told apart. Wavenumbers are with the slab held still, so by the reduced mass the stretch of a bond to one of its atoms is too low, by up to about half where that atom is much the lighter.", "search": "The learned potential PET-MAD relaxed 112 starts, which were made by bringing the free molecule down onto the face, and as that could put its centre on the slab, 72 more that were docked. It then tried 96 changes to the lowest. Another learned potential relaxed 144 more starts. DFT relaxed 2 of the proposed structures. Its metal stayed off the slab. ", "known_errors": ["Against 9 binding energies of H, O and small molecules on Ru, Rh and Ir, derived from measurements, the mean absolute error was 0.33 eV (29% of the mean size) in rev-vdW-DF2, 0.49 (43%) in r²SCAN+rVV10, 0.33 (29%) in optB88-vdW and 0.29 (25%) in RPBE. In rev-vdW-DF2, all of them were too strong. RPBE's error is mostly that of NH₃ and two alkanes, which it binds too weakly or not at all. In rev-vdW-DF2, 7 differences between them of over 0.2 eV (0.61 on average) were 25% off, and 100% had the right sign. So rev-vdW-DF2 missed our pass mark (0.2 eV and 25%, with differences under 50% off and 85% right in sign). Trends between faces are barely tested. No measured case had a halogen, a precursor or a large ligand, or was on Mo or a compound.", "In all 26 whole reactions that were checked against tabulated enthalpies (of metal halides, carbonyls and RuO₄), all four methods put the way from the gaseous precursor to the film too far uphill, by a mean 1.6 to 1.9 eV a molecule (47% to 57% of the mean size). Their spread doesn't show this error, and how it's shared among the steps is unknown.", "A random 75 early fragments were searched again, about three times as hard and from another seed. In rev-vdW-DF2 that found a state over 0.1 eV lower (3% of a mean formation energy) in 6 of them, by at most 0.8 eV. The larger ones among them had had about 50 to 65 starts on PET-MAD, where later ones have 112."], "first_starts_that_became_something_else_on_PET-MAD": {"RhF5* + F*": 47, "RhF4* + 2 F*": 33, "RhF3* + 3 F*": 3}, "adsorption_energy_eV": {"reaction": "RhF6(g) → RhF6*", "unpaired_electrons_in_the_gas": 3, "rev-vdW-DF2": -5.4, "r²SCAN+rVV10": -6.0, "optB88-vdW": -5.74, "RPBE": -4.34, "range": "1.66 eV, 31% of their mean size (0.60 eV without RPBE)", "signs": "agree"}, "formation_energy_eV": {"reaction": "Rh(solid) + 6 HF(g) → RhF6* + 3 H2(g)", "rev-vdW-DF2": 1.9, "r²SCAN+rVV10": 1.31, "optB88-vdW": 1.2, "RPBE": 3.01, "range": "1.81 eV, 98% of their mean size (0.70 eV without RPBE)", "signs": "agree"}, "desorption": {"about": "Whole, by detailed balance with an ideal gas, assuming that every collision sticks with no barrier, on 15 sites a nm². It may react sooner. The adsorbate's atoms vibrate harmonically on a rigid slab, with imaginary modes and those under 50 cm⁻¹ raised to that, which understates the entropy of what is loosely bound.", "°C": [200, 300, 400], "rev-vdW-DF2_zero_point_change_on_adsorbing_eV": -0.04, "free_energy_of_adsorption_at_10_Pa_eV": {"rev-vdW-DF2": [-4.24, -4.01, -3.78], "r²SCAN+rVV10": [-4.84, -4.61, -4.38], "optB88-vdW": [-4.58, -4.35, -4.12], "RPBE": [-3.18, -2.95, -2.73]}, "log10_rate_constant_per_s": {"rev-vdW-DF2": [-41.4, -31.5, -24.6], "r²SCAN+rVV10": [-47.8, -36.8, -29.1], "optB88-vdW": [-45.1, -34.6, -27.2], "RPBE": [-30.2, -22.3, -16.7], "range": [17.6, 14.5, 12.4], "range_without_RPBE": [6.4, 5.3, 4.5]}}, "in_rev-vdW-DF2": {"bonded": "Rh to 1 Al; F to 1 Al (×3)", "bonds_to_the_slab_Å": {"Rh1–Al(s)": [3.13], "F3–Al(s)": [1.88], "F5–Al(s)": [1.88], "F6–Al(s)": [1.77]}, "own_bonds_Å": {"Rh1–F2": 1.87, "Rh1–F3": 2.13, "Rh1–F4": 1.87, "Rh1–F5": 2.13, "Rh1–F6": 2.12, "Rh1–F7": 1.87}, "bader_charge_e": -2.17, "bader_charges_e": {"Rh1": 1.7, "F2": -0.5, "F3": -0.79, "F4": -0.49, "F5": -0.79, "F6": -0.82, "F7": -0.49}, "work_function_eV": {"clean": 5.05, "with_it": 7.22}, "moment_of_the_cell_μB": 0.49, "largest_move_of_a_slab_atom_Å": 0.33, "wavenumbers_cm-1": "30 45 53 88 101 105 145 159 172 194 212 221 301 307 321 337 398 465 601 608 622", "structure_Å": "Rh1 0.00 0.00 3.13; F2 -0.91 -1.29 4.13; F3 -1.57 -0.10 1.69; F4 -0.66 1.46 4.09; F5 0.44 -1.50 1.69; F6 0.96 1.35 1.82; F7 1.60 -0.12 4.09; Al(s) -0.81 -1.14 0.33; Al(s) 0.98 1.38 0.05"}, "doubts": ["Some of these results are doubtful; see the notes after them."], "notes_on_the_results": {"doubts": ["In DFT 1 of its 2 starts didn't stay whole, and the lowest of those became RhF5* + F*, so this minimum may be a high and short-lived one, whose energy is no guide to how strongly the face binds it."]}, "run_times": ["a search for a fragment's poses with the learned potential PET-MAD (71 atoms): 1,091 s on 16 vCPUs (AMD EPYC).", "relaxations with a learned potential, and not DFT (71 atoms): 41 s on one shared H100.", "rev-vdW-DF2 relaxation of a slab, 3 runs (64 to 71 atoms): 21 to 152 s each on 16 vCPUs (AMD EPYC).", "rev-vdW-DF2 single point on a slab, with a search for lower electronic states, 3 runs (64 to 71 atoms): 12 to 212 s each on 16 vCPUs (AMD EPYC).", "r²SCAN+rVV10 single point on a slab, with a search for lower electronic states, 2 runs (64 to 71 atoms): 55 to 305 s each on 16 vCPUs (AMD EPYC).", "optB88-vdW single point on a slab, with a search for lower electronic states, 2 runs (64 to 71 atoms): 19 to 235 s each on 16 vCPUs (AMD EPYC, Intel Xeon).", "RPBE single point on a slab, with a search for lower electronic states, 2 runs (64 to 71 atoms): 16 to 340 s each on 16 vCPUs (AMD EPYC, Intel Xeon).", "rev-vdW-DF2 force constants of an adsorbate by finite differences in the DFT code, 2 runs (71 atoms): 218 to 498 s each on 16 vCPUs (AMD EPYC)."]}